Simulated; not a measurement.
{"formula": "Mg2RhAl", "space_group": "P4mm", "property": "orbital make-up of the electronic states", "method": {"name": "r²SCAN, with Löwdin's projections of the states", "program": "our DFT code", "known_error": "In our tests on 61 crystals, our DFT code and VASP agreed within 0.05 eV on a centre and 1 point on a share nine times in ten, but another choice of orbitals often changes a share by 10 to 60% of itself, and typically moves a centre by 0.1 eV, or by 0.3 for an early metal's d and 0.7 for a metal's p."}, "notes": ["Our DFT code projects the states on free atoms' orbitals, made orthogonal by Löwdin's method, and our own script averages over energy, so counts and shares are approximate.", "A shell's centre is the mean energy of the middle 80% of its filled states, over all its element's atoms, and its marks are the means around their 10% and 90% points. Its count includes its share of the bonds, so a formally empty shell has one too.", "Energies are from the Fermi level, and states are counted down to −12 eV, or −17 for Al 3p. A shell may have gaps between its marks, so its centre is a mean and needn't be a level. Weight in a distant band can pull a mark far out, and the centre too.", "Densities of states are of both spins, and are converged to about 5%, except beside narrow peaks and in dips. Those at the Fermi level are averaged over about 0.1 eV, so beside a steep edge they take in its tail."], "caution": "Some of these results are doubtful; see the notes after them.", "values": {"filled_shells": {"Rh 4d": {"electrons_per_atom": 8.7, "centre_eV": -2.91, "lower_mark_eV": -4.7, "upper_mark_eV": -1.5}, "Al 3p": {"electrons_per_atom": 2.6, "centre_eV": -3.58, "lower_mark_eV": -6.7, "upper_mark_eV": -0.8}}, "states_at_the_fermi_level_per_eV_per_atom": 0.35, "mean_states_per_eV_per_atom_in_ranges_from_the_fermi_level": {"−1.5 to 0 eV": 0.34, "−0.3 to 0 eV": 0.38, "0 to 0.3 eV": 0.35, "0 to 1.5 eV": 0.35}, "shares_at_the_fermi_level_percent": {"Rh 4d": 34, "Al 3p": 26, "the rest": 40}, "states_at_the_fermi_level_per_eV_per_atom_of_its_element": {"Rh 4d": 0.48, "Al 3p": 0.37}}, "structure": {"cell": {"a": 3.12, "c": 7.044}, "sites": [["Mg", "1a", 0, 0, 0], ["Mg", "1b", 0.5, 0.5, 0.3195], ["Rh", "1a", 0, 0, 0.5576], ["Al", "1b", 0.5, 0.5, 0.726]], "relaxed_in": "r²SCAN", "starting_structure": "a calculated one from the Alexandria database"}, "ground_state": {"method": "r²SCAN", "program": "our DFT code", "energy_above_hull_meV_per_atom": 103, "magnetic_order": "none"}, "notes_on_the_results": {"notes": ["Within 1.5 eV of the Fermi level the density of states, per eV and atom and averaged over about 0.1 eV, is highest (0.46) at the lower end of that range. Within 1.5 eV of the Fermi level it is lowest (0.27) at −0.70 eV.", "The rest of the states lies in shells that aren't named, such as most elements' outer s, or in no orbital, as between the atoms. At the Fermi level it is so large that the named shells are a poor description. Most metals' empty p shells aren't projected on, so their neighbours' counts and shares take in part of that weight."]}, "run_times": {"this_property": ["Our DFT code, r²SCAN single point with density of states (4 atoms, 605 k-points, 4,410-point k-mesh for the density of states): 36 s on 4 vCPUs (Intel Xeon)."]}}